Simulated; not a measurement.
{"material": "C2 Ni₅Ge₃(100) on P-6m2 MoP(10-10)", "family": "joints between two conductors", "design": {"substrate": "MoP", "film": "Ni5Ge3", "fit": 1}, "method": "One abrupt interface between two stoichiometric slabs in vacuum, at 0 K, with the film strained to the substrate. Indices are on the axes of each space group's standard setting. Each crystal was relaxed beforehand in r²SCAN+rVV10 in VASP. The learned potential PET-MAD ranked its faces and endings, and with D3 chose the arrangement, and but for magnetic metals and some other magnets set the film's thinning and inner displacements and each slab's far face, which DFT holds as they are. r²SCAN+rVV10 in our DFT code (PAW, 480 eV, dipole correction) relaxed up to 6 Å on each side of the interface, and the same atoms of each slab alone, for up to three pairs of endings. The values are those of the pair with the highest work of separation less the cost of its two cuts, which is the potential's less what the bare slabs gain in DFT.", "check_against_measurements": {"summary": "The works were compared with published values for 30 pairs. The 6 pairs of solid elements, whose values rest on estimated surface energies, were 0.27 J/m² off (root mean square), but the 24 of a metal on a carbide, nitride or boride, mostly measured as liquid drops and then raised by 28% (the median by which the solid metals' calculated surface energies exceed their liquids' measured surface tensions), were 1.3 J/m² too high on average, and their differences hardly beat predicting none (1.15 against 1.26 J/m²). The work functions of 41 faces, nearly all of elements, were 0.31 eV off, and 0.11 eV too low on average. Works between other compounds, and the distance, are unchecked. About a fifth of the library was added after this comparison: most of its magnets, ordered alloys and semimetals, every crystal of over 24 atoms, and those with Pr, Nd or a noble gas.", "properties": {"work of separation": {"bar": "missed, with an error in a change of 1.18 J/m², against a bar of 0.45 and 1.44 for predicting no change", "least_change_taken_as_resolved": "1.45 J/m²"}, "contact potential": {"bar": "missed, with an error in a change of 0.41 eV, against a bar of 0.30 and 0.82 for predicting no change", "least_change_taken_as_resolved": "0.45 eV"}}}, "warnings": ["Nothing tests how far the two crystals would react in time, or whether this interface could be grown. Other faces, endings or oxygen contents can give very different values."], "substrate": {"formula": "MoP", "space_group": "P-6m2", "lattice_lengths_A": [3.229, 3.229, 3.18], "face": "(10-10)", "cells_in_the_ending": 1, "outer_planes_before_relaxing": "P, Mo at 0.9 Å, P at 2.8 Å", "on_the_relaxed_bare_face": "each element's outermost atom lies at a depth of 0.0 Å for P and 1.0 Å for Mo", "bare_work_function_eV": 5.4}, "film": {"formula": "Ni5Ge3", "space_group": "C2", "lattice_lengths_A": [10.693, 6.659, 6.286], "face": "(100)", "cells_in_the_ending": 1, "outer_planes_before_relaxing": "Ni₂, Ni₂Ge₂ at 0.8 Å, Ni₂ at 1.6 Å, Ni₂Ge₂ at 2.4 Å", "on_the_relaxed_bare_face": "each element's outermost atom lies at a depth of 0.0 Å for Ni and 0.3 Å for Ge", "note": "The lattice lengths are the unstrained crystal's, and the bare levels the strained film's.", "bare_work_function_eV": 4.83}, "fit": "1 cell of Ni₅Ge₃(100) on 4 of MoP(10-10), with [001] along [0001], in 41.1 Å² and 88 atoms; the film is strained by +1.2% and −3.0% in the plane and +0.9% along its normal", "values": {"work_of_separation_J_per_m2": 3.25, "shortest_distance_across_A": 2.16, "contact_potential_eV": -0.57}, "standard_errors": {}, "definitions": {"work_of_separation_J_per_m2": "The energy to part the interface into two relaxed slabs, with the film still strained.", "shortest_distance_across_A": "The shortest distance between an atom of the substrate and one of the film.", "contact_potential_eV": "The film's work function less the substrate's, on the bare faces that join."}, "search": ["the learned potential PET-MAD, with D3's dispersion, relaxed 30 placings of 3 pairs of endings, and has a work of separation of 3.67 J/m² for this one", "MoP ends, before relaxing and in one cell of its face, in P, Mo at 0.9 Å, P at 2.8 Å", "Ni₅Ge₃ ends, before relaxing and in one cell of its face, in Ni₂, Ni₂Ge₂ at 0.8 Å, Ni₂ at 1.6 Å, Ni₂Ge₂ at 2.4 Å", "Ni₅Ge₃ is chiral, and the search may have laid it in either hand"], "other_endings": ["in the same DFT with Ni₅Ge₃ ending in Ge, Ni₂ at 0.7 Å, Ni₂Ge₂ at 1.5 Å, Ni₂ at 2.3 Å (the cut goes through a plane of Ge₂, and leaves it partly filled, with Ge), which ranks 0.68 J/m² behind: contact potential −0.53 eV and work of separation 2.50 J/m², with a bare work function of 4.87 eV for Ni₅Ge₃ and Ni–P nearest across (its joined cell's furthest atom, of Ni, moved 0.91 Å; less sure, for a slab that may have changed form)", "in the same DFT with Ni₅Ge₃ ending in Ge₂, Ni₂ at 0.7 Å, Ni₂Ge₂ at 1.5 Å, Ni₂ at 2.3 Å, which ranks 1.09 J/m² behind: contact potential −0.49 eV and work of separation 2.13 J/m², with a bare work function of 4.91 eV for Ni₅Ge₃ and Ni–P nearest across (its joined cell's furthest atom, of Ge, moved 0.30 Å)"], "bonding": "shortest distance across 2.16 Å (Ni–P, the film's atom first); contacts within 1.17 times their covalent radii and 0.7 Å of both atoms' shortest: Ni–P 24.3 per nm² at 2.16–2.59 Å, Ge–P 4.9 per nm² at 2.58 Å, Ni–Mo 9.7 per nm² at 2.76–2.91 Å", "structure": {"cell_A": [[6.36, 0.0, 0.0], [0.0, 6.458, 0.0], [0.0, 0.0, 40.32]], "symbols": "Mo P Mo P Mo P Mo P Mo P Mo P Mo P Mo P Mo P Mo P Mo P Mo P Mo P Mo P Mo P Mo P Mo P Mo P Mo P Mo P Ge Ge Ni Ni Ge Ge Ni Ni Ni Ni Ni Ni Ge Ge Ni Ni Ge Ge Ni Ni Ge Ge Ni Ni Ni Ni Ni Ni Ge Ge Ni Ni Ge Ge Ni Ni Ge Ge Ni Ni Ni Ni Ni Ni Ge Ge Ni Ni", "substrate_atoms": 40, "positions_from_the_learned_potential_A": [[6.36, 3.23, 7.12], [1.59, 1.61, 7.82], [6.36, 1.61, 9.73], [1.59, 0.0, 10.65], [0.0, 3.23, 12.52], [1.59, 1.61, 13.45], [6.36, 1.62, 15.3], [1.59, 0.0, 16.21], [0.0, 6.42, 18.01], [1.49, 1.62, 19.16], [6.36, 6.46, 7.12], [1.59, 4.84, 7.82], [6.36, 4.84, 9.73], [1.59, 3.23, 10.65], [0.0, 6.46, 12.52], [1.59, 4.84, 13.45], [0.0, 4.84, 15.31], [1.59, 3.23, 16.25], [6.34, 3.27, 18.08], [1.67, 4.86, 18.95], [3.18, 3.23, 7.12], [4.77, 1.61, 7.82], [3.18, 1.61, 9.73], [4.77, 0.0, 10.65], [3.18, 3.23, 12.52], [4.77, 1.61, 13.45], [3.18, 1.62, 15.31], [4.77, 6.45, 16.21], [3.18, 0.03, 18.02], [4.85, 1.59, 18.95], [3.18, 6.46, 7.12], [4.77, 4.84, 7.82], [3.18, 4.84, 9.73], [4.77, 3.23, 10.65], [3.18, 6.46, 12.52], [4.77, 4.84, 13.45], [3.18, 4.83, 15.3], [4.77, 3.23, 16.25], [3.16, 3.18, 18.08], [4.68, 4.84, 19.16], [5.37, 5.83, 33.2], [2.2, 0.64, 33.2], [3.23, 4.97, 32.62], [0.05, 1.49, 32.64], [4.55, 3.03, 32.33], [1.36, 3.43, 32.3], [4.12, 0.82, 31.82], [0.94, 5.65, 31.82], [5.05, 4.99, 30.87], [1.86, 1.47, 30.86], [6.17, 2.82, 30.49], [3.02, 3.61, 30.49], [6.08, 0.5, 30.23], [2.9, 5.94, 30.23], [0.81, 4.89, 29.45], [3.98, 1.54, 29.43], [1.86, 2.57, 28.74], [5.04, 3.89, 28.75], [6.09, 1.57, 28.1], [2.9, 4.86, 28.09], [0.82, 6.04, 27.39], [3.99, 0.41, 27.38], [0.65, 3.77, 27.17], [3.86, 2.68, 27.17], [1.66, 1.61, 26.48], [4.82, 4.84, 26.45], [2.62, 5.91, 25.75], [5.83, 0.54, 25.75], [2.5, 3.65, 25.54], [5.68, 2.8, 25.53], [3.63, 1.7, 24.87], [0.45, 4.74, 24.87], [4.65, 5.65, 24.19], [1.46, 0.81, 24.2], [2.55, 4.7, 23.42], [5.73, 1.75, 23.42], [3.67, 2.84, 22.56], [0.49, 3.61, 22.56], [3.43, 0.57, 22.79], [0.26, 5.88, 22.79], [4.3, 4.96, 21.57], [1.11, 1.49, 21.54], [5.36, 2.86, 20.78], [2.18, 3.59, 20.79], [5.35, 0.57, 21.26], [2.18, 5.89, 21.26], [0.08, 5.06, 20.42], [3.27, 1.41, 20.42]], "relaxed_positions_A": [[6.36, 3.23, 7.12], [1.59, 1.61, 7.82], [6.36, 1.61, 9.73], [1.59, 0.0, 10.65], [0.0, 3.23, 12.52], [1.59, 1.61, 13.45], [6.36, 1.62, 15.31], [1.59, 0.01, 16.22], [0.0, 6.42, 18.06], [1.51, 1.63, 19.21], [6.36, 6.46, 7.12], [1.59, 4.84, 7.82], [6.36, 4.84, 9.73], [1.59, 3.23, 10.65], [0.0, 6.46, 12.52], [1.59, 4.84, 13.45], [-0.0, 4.84, 15.32], [1.59, 3.23, 16.25], [6.34, 3.27, 18.09], [1.66, 4.86, 18.98], [3.18, 3.23, 7.12], [4.77, 1.61, 7.82], [3.18, 1.61, 9.73], [4.77, 0.0, 10.65], [3.18, 3.23, 12.52], [4.77, 1.61, 13.45], [3.18, 1.62, 15.32], [4.77, 6.45, 16.22], [3.18, 0.04, 18.06], [4.84, 1.6, 18.98], [3.18, 6.46, 7.12], [4.77, 4.84, 7.82], [3.18, 4.84, 9.73], [4.77, 3.23, 10.65], [3.18, 6.46, 12.52], [4.77, 4.84, 13.45], [3.18, 4.84, 15.31], [4.77, 3.23, 16.25], [3.16, 3.19, 18.09], [4.7, 4.82, 19.21], [5.41, 5.84, 33.26], [2.24, 0.64, 33.26], [3.27, 4.98, 32.69], [0.09, 1.5, 32.7], [4.59, 3.04, 32.4], [1.41, 3.44, 32.37], [4.17, 0.82, 31.88], [0.99, 5.66, 31.89], [5.09, 5.0, 30.93], [1.9, 1.47, 30.93], [6.21, 2.83, 30.56], [3.07, 3.62, 30.55], [6.12, 0.5, 30.29], [2.94, 5.95, 30.29], [0.85, 4.89, 29.51], [4.02, 1.54, 29.5], [1.91, 2.58, 28.81], [5.08, 3.89, 28.81], [6.13, 1.58, 28.17], [2.95, 4.87, 28.16], [0.86, 6.04, 27.46], [4.04, 0.42, 27.44], [0.69, 3.77, 27.23], [3.9, 2.68, 27.23], [1.7, 1.62, 26.54], [4.86, 4.85, 26.51], [2.66, 5.91, 25.82], [5.87, 0.55, 25.82], [2.52, 3.65, 25.62], [5.7, 2.8, 25.61], [3.64, 1.73, 24.9], [0.46, 4.73, 24.89], [4.67, 5.69, 24.25], [1.49, 0.78, 24.25], [2.57, 4.71, 23.5], [5.75, 1.74, 23.49], [3.65, 2.84, 22.61], [0.47, 3.62, 22.6], [3.44, 0.57, 22.82], [0.28, 5.9, 22.82], [4.31, 4.96, 21.64], [1.12, 1.5, 21.63], [5.31, 2.88, 20.79], [2.14, 3.58, 20.79], [5.37, 0.58, 21.29], [2.2, 5.88, 21.28], [0.1, 5.06, 20.46], [3.28, 1.4, 20.46]], "largest_force_eV_per_A": 0.03}, "run_times": ["structure search with the learned potential PET-MAD and D3 (88 atoms): 232 s on 16 vCPUs (AMD EPYC).", "r²SCAN+rVV10 relaxation of a slab in our DFT code, 7 runs (40 to 88 atoms): 68 to 622 s each on 16 vCPUs (AMD EPYC).", "r²SCAN+rVV10 single point of a slab in our DFT code, 7 runs (40 to 88 atoms): 49 to 282 s each on 16 vCPUs (AMD EPYC, Intel Xeon)."]}